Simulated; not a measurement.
{"series": "Loss of X from Ti(NH2)X3 as a radical, in the gas", "what_changes": "the ligand X", "about": "These values are gathered from the members' own records, and the series may have further members that aren't given here. A pair of members is compared in the methods that have both. The methods disagree on it if two put it in opposite orders, each by more than any stated margin, and it's otherwise too close to tell if one is within that margin. Signs are counted likewise. A percentage is null where the mean size is within the margin. Agreement between methods doesn't show that they're right.", "quantities": [{"quantity": "the reaction's enthalpy at 298 K, in kJ/mol", "methods_and_checks": ["Single points, in Gaussian bases, on PBE0-D3(BJ) structures, with shared vibrational and spin–orbit terms. CCSD(T) is in a triple-zeta basis, with MP2's correction to quadruple zeta. A member may never have been made. The check that follows covers only the members that are marked as within it. On 30 measured transition metals' bond enthalpies (nearly all to F, Cl or methyl, and none of them to Zr or Hf), ωB97M-V is off by a mean of 18 kJ/mol (4.8%), and passes the marks that were set beforehand."], "members": [{"member": "TiCl3(NH2) (X = Cl)", "note": "It's within the check.", "ωB97M-V": 368.8, "PBE0-D3(BJ)": 383.3, "r²SCAN-D4": 415.0, "ωB97M(2)": 389.8, "CCSD(T)": 388.4}, {"member": "Ti(NH2)(NMe2)3 (X = NMe2, dimethylamido)", "note": "ωB97M-V's reaction energy is 34 kJ/mol below CCSD(T)'s 354 (both electronic), so the main value is unsure.", "ωB97M-V": 309.5, "PBE0-D3(BJ)": 309.0, "r²SCAN-D4": 318.5, "ωB97M(2)": 335.3, "CCSD(T)": 343.6}, {"member": "Ti(NH2)(OMe)3 (X = OMe, methoxo)", "note": "ωB97M-V's reaction energy is 28 kJ/mol below CCSD(T)'s 416 (both electronic), so the main value is unsure.", "ωB97M-V": 374.1, "PBE0-D3(BJ)": 374.0, "r²SCAN-D4": 394.7, "ωB97M(2)": 394.5, "CCSD(T)": 401.8}], "agreement": {"margin": 4.0, "all methods": {"on_each_member's_sign": {"agree": 3, "disagree": 0}, "on_each_pair's_order": {"agree": 2, "disagree": 1}}, "PBE0-D3(BJ) against ωB97M-V": {"on_each_member's_sign": {"agree": 3, "disagree": 0}, "on_each_pair's_order": {"agree": 2, "disagree": 1}, "mean_difference": 4.63, "mean_absolute_difference_as_percent_of_the_mean_size": 1.4, "mean_absolute_difference_in_changes_between_members_as_percent_of_their_mean_size": 23.2}, "r²SCAN-D4 against ωB97M-V": {"on_each_member's_sign": {"agree": 3, "disagree": 0}, "on_each_pair's_order": {"agree": 2, "disagree": 1}, "mean_difference": 25.3, "mean_absolute_difference_as_percent_of_the_mean_size": 7.2, "mean_absolute_difference_in_changes_between_members_as_percent_of_their_mean_size": 57.6}, "ωB97M(2) against ωB97M-V": {"on_each_member's_sign": {"agree": 3, "disagree": 0}, "on_each_pair's_order": {"agree": 3, "disagree": 0}, "mean_difference": 22.4, "mean_absolute_difference_as_percent_of_the_mean_size": 6.4, "mean_absolute_difference_in_changes_between_members_as_percent_of_their_mean_size": 8.4}, "CCSD(T) against ωB97M-V": {"on_each_member's_sign": {"agree": 3, "disagree": 0}, "on_each_pair's_order": {"agree": 3, "disagree": 0}, "mean_difference": 27.1, "mean_absolute_difference_as_percent_of_the_mean_size": 7.7, "mean_absolute_difference_in_changes_between_members_as_percent_of_their_mean_size": 22.4}}}, {"quantity": "the length of the bond that breaks, in Å", "methods_and_checks": ["Relaxed in PBE0-D3(BJ), in the DFT code. On 33 measured gas-phase bond lengths, PBE0-D3(BJ) is off by a mean of 0.009 Å (0.5%), and passes the marks that were set beforehand."], "members": [{"member": "TiCl3(NH2) (X = Cl)", "PBE0-D3(BJ)": 2.193}, {"member": "Ti(NH2)(NMe2)3 (X = NMe2, dimethylamido)", "PBE0-D3(BJ)": 1.9}, {"member": "Ti(NH2)(OMe)3 (X = OMe, methoxo)", "PBE0-D3(BJ)": 1.791}]}]}